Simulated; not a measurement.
{"material": "amorphous TiO₂", "defect": "interstitial Cl", "method": "These results are calculated by density functional theory, in the hybrid HSE06 unless a key names another functional. The film is modelled by 6 periodic cells, with no surface, which were chosen from 8 for a low energy and a wide gap. First the learned potential PET-MAD-S 1.6 quenched them from the melt at about 50 K/ps, with springs to keep hot anions from pairing. r²SCAN then aged each by keeping whichever of over 100 local disturbances lowered it, and r²SCAN+rVV10 relaxed it to zero stress. Plain r²SCAN then relaxed its atoms once more. Each site is a random hollow of a cell. The film only relaxes about the defect, and isn't melted or annealed with it, so an impurity that was there during growth may be bonded otherwise. The search can move the defect by a bond or more, and to another place at each charge. Our plane-wave PAW DFT code relaxed each charge at fixed volume and spin, first in r²SCAN (500 eV) from distorted starts and from the neighbouring charges' structures, and then in HSE06 (450 eV) from the best of those, at Γ. Spin–orbit coupling and zero-point motion are left out. Charged cells have Kumagai and Oba's correction, and vertical levels that of Gake et al., both in our own code, with the film's dielectric constants from perturbation theory in r²SCAN, at Γ in one to three of its cells.", "known_error": "In our tests, mostly on vacancies, H and main-group guests in oxides and nitrides, a site's thermodynamic level in HSE06 moved by 0.05 eV in VASP at the same structures (root mean square), by 0.2 in a cell four times as large, and by 0.2 with 60% more starts, which moved a mean of six sites by 0.1. Most hardly moved, and a few by 1 eV or more. Those starts moved HSE06's vertical levels by 0.4 eV, and formation energies in both HSE06 and r²SCAN by 0.2, apart from two sites in Si₃N₄. Where we compared them, HSE06's gaps of such cells lay from about 1.5 eV under measured ones (SiO₂ and AlN) to about 1 over (Nb₂O₅), so whether a level near an edge is in a real film's gap isn't settled.", "check_against_measurements": "In HSE06, eleven vertical levels in amorphous oxides were 0.9 eV from measured absorption, photoemission and detrapping energies (root mean square), which misses our bar of 0.6, though an absorption also has the attraction that these leave out. The error in a change was 1.2 eV, against 2.1 for predicting none. HSE06's thermodynamic levels in two silicate glasses failed against redox potentials in melts: under 80% of pairs were in order, and changes were worse than predicting none. A melt compensates each charge and these cells don't, and the errors follow the defect's charge, by about 1 eV for each unit.", "definitions": "A level is the Fermi level at which two relaxed charges are equal in energy, whatever barrier lies between them. A vertical level keeps the atoms of its first charge, and has no attraction between electron and hole. Each method's edges are its own highest filled and lowest empty levels of the same cell with nothing added. They can be tail states, and they and the film's own traps can lie on the miscoordinated atoms that a fast quench leaves. U is the level at which a charge gains an electron less that at which it loses one. It is given only at sites where every carrier is on or beside the defect, so its mean needn't be the difference of the mean levels. A carrier counts as spread if under about half of it lies in a sphere of 15 atoms' volume. So small a cell can't hold a shallow, hydrogen-like state. A state with no unpaired electron is spin-restricted. Each method has its own state of each charge, which is the lowest that it found, except that one with a spread carrier has to be 0.7 eV lower to count, and one with a carrier trapped elsewhere 0.5 eV. Charges that weren't tried can be lower, as the film itself can trap further carriers. A bond is any contact within 0.45 Å of the covalent radii's sum that no third atom bridges at over 80°. Formation energies have the Fermi level at the method's own valence edge, and exchange atoms with Cl₂ molecules. They leave out what the glass itself gained, where undoing the defect shows a gain. An atom's spin or share is that in its Voronoi cell.", "charges_tried": ["+1", "0", "−1"], "site": "4 of 6", "place_angstrom": [3.28, 3.69, 5.8], "the_host_cells_atoms_by_number_of_bonds_in_r2scan": {"O": {"2": 16, "3": 46, "4": 10}, "Ti": {"4": 2, "5": 7, "6": 22, "7": 5}}, "structure_before_relaxing_made_from_the_r2scan_host": {"lattice_angstrom": [[10.589, 0.21, 0.247], [0.209, 10.843, 0.093], [0.248, 0.098, 10.787]], "positions_angstrom": {"O1": [4.36, 4.48, 0.69], "O2": [4.4, 3.55, 3.91], "O3": [6.6, 5.68, 9.8], "O4": [8.26, 1.69, 6.59], "O5": [0.23, 1.23, 9.55], "O6": [7.53, 3.65, 0.26], "O7": [5.27, 7.75, 9.95], "O8": [6.3, 8.4, 4.4], "O9": [2.71, 1.0, 9.96], "O10": [9.65, 1.86, 1.42], "O11": [5.15, 6.38, 3.42], "O12": [9.17, 4.1, 5.79], "O13": [9.73, 1.47, 4.36], "O14": [2.16, 7.64, 7.29], "O15": [6.7, 1.44, 4.33], "O16": [5.92, 8.26, 1.43], "O17": [1.65, 4.91, 0.65], "O18": [1.21, 3.0, 5.16], "O19": [9.97, 8.36, 7.82], "O20": [5.02, 11.01, 8.32], "O21": [1.53, 2.36, 2.55], "O22": [9.52, 4.67, 0.93], "O23": [6.15, 6.33, 6.13], "O24": [5.36, 10.74, 5.59], "O25": [3.48, 8.51, 4.7], "O26": [8.58, 3.46, 3.26], "O27": [1.55, 10.95, 1.4], "O28": [8.72, 2.81, 9.04], "O29": [8.7, 8.13, 2.75], "O30": [2.65, 4.91, 3.05], "O31": [4.94, 8.17, 7.07], "O32": [1.84, 6.01, 9.26], "O33": [10.25, 10.26, 3.14], "O34": [4.23, 5.68, 8.46], "O35": [10.91, 2.48, 7.53], "O36": [5.1, 2.55, 6.89], "O37": [10.17, 9.68, 0.49], "O38": [9.34, 7.13, 9.93], "O39": [0.26, 6.91, 0.8], "O40": [6.67, 3.71, 5.25], "O41": [6.74, 1.2, 0.63], "O42": [2.88, 9.31, 10.65], "O43": [2.73, 1.71, 7.47], "O44": [11.11, 8.79, 5.41], "O45": [5.82, 2.89, 9.52], "O46": [7.45, 5.16, 7.65], "O47": [3.3, 1.69, 4.91], "O48": [8.9, 10.67, 8.82], "O49": [8.42, 9.99, 5.31], "O50": [7.3, 6.3, 1.31], "O51": [4.2, 1.84, 1.37], "O52": [4.95, 10.31, 0.23], "O53": [2.67, 10.22, 6.71], "O54": [0.58, 3.67, 9.79], "O55": [10.02, 5.3, 8.28], "O56": [1.89, 4.13, 7.5], "O57": [6.98, 10.3, 2.7], "O58": [10.8, 6.26, 3.55], "O59": [3.26, 3.32, 9.47], "O60": [7.68, 5.84, 3.73], "O61": [0.97, 5.72, 5.89], "O62": [1.43, 8.18, 2.59], "O63": [10.82, 11.07, 6.74], "O64": [1.62, 10.93, 4.31], "O65": [6.15, 3.85, 2.23], "O66": [8.93, 6.74, 6.02], "O67": [0.88, 9.55, 8.85], "O68": [3.35, 6.85, 1.35], "O69": [7.35, 7.69, 8.48], "O70": [3.64, 5.91, 5.79], "O71": [7.95, 9.17, 10.67], "O72": [3.68, 9.83, 2.31], "Ti73": [6.67, 10.25, 0.93], "Ti74": [4.72, 7.19, 5.14], "Ti75": [4.5, 4.93, 2.55], "Ti76": [3.33, 4.97, 10.17], "Ti77": [9.33, 1.34, 7.91], "Ti78": [10.54, 7.0, 5.12], "Ti79": [0.19, 1.1, 2.45], "Ti80": [3.29, 0.39, 0.86], "Ti81": [7.06, 7.41, 10.6], "Ti82": [7.59, 5.26, 5.56], "Ti83": [10.26, 8.7, 2.05], "Ti84": [9.67, 3.01, 10.75], "Ti85": [5.87, 6.61, 8.03], "Ti86": [2.47, 3.14, 3.86], "Ti87": [4.48, 9.92, 6.96], "Ti88": [1.69, 1.22, 5.97], "Ti89": [2.62, 5.83, 7.33], "Ti90": [1.63, 6.22, 1.99], "Ti91": [8.24, 2.57, 4.84], "Ti92": [4.11, 8.37, 0.59], "Ti93": [1.15, 9.03, 7.07], "Ti94": [7.24, 4.03, 9.18], "Ti95": [2.43, 9.41, 3.56], "Ti96": [5.74, 2.72, 0.76], "Ti97": [8.95, 6.79, 8.0], "Ti98": [1.48, 10.5, 10.35], "Ti99": [6.82, 10.24, 4.49], "Ti100": [10.8, 4.31, 6.84], "Ti101": [9.6, 9.2, 9.55], "Ti102": [10.9, 5.87, 10.48], "Ti103": [1.59, 2.42, 8.87], "Ti104": [5.2, 2.29, 5.07], "Ti105": [4.44, 1.93, 8.4], "Ti106": [7.01, 7.44, 2.92], "Ti107": [10.11, 10.49, 5.02], "Ti108": [7.96, 4.62, 2.05], "Cl109": [3.28, 3.69, 5.8]}}, "gap_in_hse06_ev": 4.23, "gap_in_r2scan_ev": 2.96, "levels": [{"charges": "+1/0", "above_valence_edge_in_hse06_ev": 2.84, "below_conduction_edge_in_hse06_ev": 1.39, "above_valence_edge_in_r2scan_ev": 1.91}, {"charges": "0/−1", "above_valence_edge_in_hse06_ev": 1.95, "below_conduction_edge_in_hse06_ev": 2.28, "above_valence_edge_in_r2scan_ev": 1.17}, {"charges": "+1/−1", "above_valence_edge_in_hse06_ev": 2.4, "below_conduction_edge_in_hse06_ev": 1.84, "above_valence_edge_in_r2scan_ev": 1.54}], "vertical_levels": [{"from_charge": "0", "to_charge": "+1", "above_valence_edge_in_hse06_ev": 0.48, "below_conduction_edge_in_hse06_ev": 3.76}, {"from_charge": "0", "to_charge": "−1", "above_valence_edge_in_hse06_ev": 3.54, "below_conduction_edge_in_hse06_ev": 0.7}, {"from_charge": "−1", "to_charge": "0", "above_valence_edge_in_hse06_ev": 0.54, "below_conduction_edge_in_hse06_ev": 3.69}], "u_by_charge_in_hse06_ev": {"0": -0.89}, "states_in_hse06": [{"charge": "+1", "unpaired_electrons": 0, "carriers": "on or beside the defect", "lowest_of_the_charges_tried_at_fermi_levels": "below 2.40 eV", "formation_energy_in_hse06_ev": -0.43, "formation_energy_in_r2scan_ev": 0.08, "correction_included_in_hse06_ev": 0.23, "bonds_of_the_added_Cl": "O at 1.65, Ti at 2.94 Å", "new_bonds_between_anions": ["O70–Cl109 at 1.65 Å"], "other_minima": [{"uncorrected_energy_over_this_in_hse06_ev": 0.3, "unpaired_electrons": 0}], "unpaired_electrons_tried_in_either_method": [0, 2], "starts": {"HSE06": 3, "r²SCAN": 17}, "largest_force_ev_per_angstrom": 0.02, "relaxed_positions_of_atoms_that_moved_over_0.15_angstrom": {"O2": [4.38, 3.18, 3.61], "O28": [8.66, 2.67, 9.07], "O34": [4.12, 5.81, 8.53], "O36": [5.1, 2.41, 6.81], "O38": [9.54, 7.08, 9.91], "O39": [0.24, 6.88, 1.0], "O40": [6.6, 3.64, 5.11], "O46": [6.98, 4.88, 7.52], "O51": [4.25, 1.82, 1.17], "O55": [9.54, 5.07, 8.18], "O56": [1.62, 4.18, 7.68], "O58": [10.94, 6.28, 3.75], "O61": [0.78, 5.81, 6.19], "O68": [3.27, 6.98, 1.33], "O69": [7.39, 7.54, 8.45], "O70": [3.45, 6.09, 5.79], "Ti74": [4.86, 7.37, 5.01], "Ti75": [4.57, 4.77, 2.57], "Ti82": [7.47, 5.16, 5.57], "Ti89": [2.39, 5.92, 7.61], "Ti96": [5.86, 2.6, 0.67], "Ti102": [10.85, 5.87, 10.76], "Ti104": [5.18, 2.09, 5.0], "Cl109": [3.93, 4.53, 6.04]}}, {"charge": "0", "unpaired_electrons": 1, "carriers": "on or beside the defect", "formation_energy_in_hse06_ev": 2.41, "formation_energy_in_r2scan_ev": 1.99, "bonds_of_the_added_Cl": "Ti at 2.50, Ti at 2.67, Ti at 2.77 Å", "atoms_with_most_spin": [{"atom": "O70", "spin": 0.57, "from_the_added_atom_angstrom": 2.2, "bonds": "Ti at 1.88, Ti at 1.99 Å"}, {"atom": "Cl109", "spin": 0.34}], "other_minima": [{"uncorrected_energy_over_this_in_hse06_ev": 0.18, "unpaired_electrons": 1}, {"uncorrected_energy_over_this_in_hse06_ev": 0.59, "unpaired_electrons": 1, "carriers": "some trapped elsewhere in the film"}], "unpaired_electrons_tried_in_either_method": [1], "starts": {"HSE06": 3, "r²SCAN": 21}, "largest_force_ev_per_angstrom": 0.039, "relaxed_positions_of_atoms_that_moved_over_0.15_angstrom": {"O1": [4.34, 4.63, 0.73], "O2": [4.38, 3.16, 3.57], "O14": [2.1, 7.69, 7.44], "O25": [3.62, 8.75, 4.73], "O36": [5.26, 2.25, 6.89], "O38": [9.62, 7.1, 9.88], "O39": [0.28, 6.91, 0.98], "O40": [6.58, 3.66, 5.12], "O46": [6.99, 4.89, 7.51], "O51": [4.26, 1.84, 1.14], "O55": [9.55, 5.07, 8.19], "O56": [1.62, 4.16, 7.68], "O58": [10.91, 6.3, 3.73], "O61": [0.79, 5.75, 6.15], "O68": [3.27, 7.02, 1.38], "O69": [7.39, 7.53, 8.48], "O70": [3.32, 6.46, 5.75], "Ti74": [4.81, 7.32, 5.0], "Ti75": [4.57, 4.77, 2.56], "Ti89": [2.46, 5.85, 7.44], "Ti90": [1.71, 6.27, 2.12], "Ti96": [5.88, 2.6, 0.67], "Ti100": [10.67, 4.23, 6.91], "Ti102": [10.94, 5.87, 10.72], "Cl109": [3.78, 4.35, 5.96]}}, {"charge": "−1", "unpaired_electrons": 0, "lowest_of_the_charges_tried_at_fermi_levels": "above 2.40 eV", "formation_energy_in_hse06_ev": 4.36, "formation_energy_in_r2scan_ev": 3.17, "correction_included_in_hse06_ev": -0.14, "bonds_of_the_added_Cl": "Ti at 2.48, Ti at 2.49, Ti at 2.71 Å", "other_minima": [{"uncorrected_energy_over_this_in_hse06_ev": 0.07, "unpaired_electrons": 0}], "unpaired_electrons_tried_in_either_method": [0, 2], "starts": {"HSE06": 2, "r²SCAN": 12}, "largest_force_ev_per_angstrom": 0.047, "relaxed_positions_of_atoms_that_moved_over_0.15_angstrom": {"O20": [4.85, 10.88, 8.37], "O24": [5.36, 10.52, 5.57], "O34": [4.12, 5.9, 8.6], "O36": [5.72, 1.75, 6.88], "O56": [1.77, 4.17, 7.61], "O59": [3.21, 3.44, 9.54], "O68": [3.26, 6.92, 1.24], "O70": [3.48, 6.18, 5.76], "Ti105": [4.61, 1.87, 8.21], "Cl109": [4.41, 3.92, 6.82]}}]}